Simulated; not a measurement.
{"material": "amorphous Ca₀.₈La₀.₂O₁.₁ on Si", "family": "amorphous insulators on silicon, germanium and other cubic channels", "design": {"channel": "Si", "host": "Ca", "guest": "La", "share": 0.2, "nitrogen": 0}, "what": "one cell of amorphous Ca₀.₈La₀.₂O₁.₁", "formula": "Ca40La10O55", "method": "Quenched from the melt with the learned potential PET-MAD, which also gave the vibrations, and relaxed with its cell in r²SCAN (our DFT code). The gap with vibrations is from one snapshot, so its difference from the gap at rest is noisy. A gap is at Γ. It passes over one filled level for every 20 anions, and up to as many empty ones that are spread over fewer than ten atoms. The optical permittivity is from r²SCAN in VASP.", "check_against_measurements": {"summary": "This method failed its check, against internal photoemission from one group on 12 channels and photoemission from seven groups on silicon. Between channels, a change in the insulator's conduction edge over the channel's valence edge was 0.68 eV off (root mean square), where 0.5 was allowed and predicting no change gives 0.70. A change of insulator was 0.69 eV off for electrons, against 0.64, and 0.87 for holes, against 0.92. Without silica, both were about twice as far off as predicting no change. Against internal photoemission, the conduction edges of insulators other than silica lay 0.5 eV too low on silicon, on average, and 0.5 eV too high on germanium. Barriers for holes were 0.7 eV too high on average, and Al₂O₃'s and HfO₂'s on silicon 0.9 to 2.3 eV too high. Nine of the alloy channels weren't compared, SiGe among them. The channel's gap, which the barrier for electrons subtracts, is unchecked, as are the density, the permittivity and the bonds.", "properties": {}}, "caveats": ["By our own rule, a cell is partly crystallised if its cations' strongest Bragg peak is over half a perfect crystal's. Glassy ones have 0.15 to 0.4 of it, and some lie between.", "The hybrid's gaps of these glasses can miss those of real films by about 2 eV either way. Silica's is 9.9 eV against a measured 8.9 (Afanas'ev and Stesmans, 2000)."], "quench_ps": 13.8, "partly_crystallised": false, "density_g_cm3": 3.404, "optical_permittivity_zz": 3.306, "gap_ev": {"r2scan": 2.794, "hse06": 3.664, "dielectric_dependent_pbe0": 4.817, "dielectric_dependent_pbe0_with_vibrations": 4.708}, "cations": {"Ca": {"anions_around": 5.05, "median_bond_angstrom": 2.34}, "La": {"anions_around": 5.8, "median_bond_angstrom": 2.422}}, "largest_force_left_ev_angstrom": 0.048, "structure_from_learned_potential": {"lattice_angstrom": [[12.393, 0.0, 0.0], [0.0, 12.393, 0.0], [0.0, 0.0, 12.393]], "sites_fractional": [["O", 0.7464, 0.2246, 0.1548], ["O", 0.8503, 0.2598, 0.9094], ["O", 0.6483, 0.1375, 0.5994], ["La", 0.1345, 0.7668, 0.642], ["O", 0.6044, 0.7051, 0.0583], ["O", 0.3607, 0.4276, 0.9131], ["Ca", 0.4108, 0.9015, 0.3688], ["Ca", 0.2928, 0.5006, 0.1912], ["Ca", 0.3419, 0.9646, 0.6186], ["O", 0.7018, 0.056, 0.3726], ["Ca", 0.5473, 0.8624, 0.1101], ["O", 0.8556, 0.4719, 0.0637], ["O", 0.1322, 0.4565, 0.0691], ["Ca", 0.9377, 0.819, 0.2893], ["Ca", 0.6964, 0.279, 0.4768], ["O", 0.3474, 0.1426, 0.9547], ["Ca", 0.9824, 0.1486, 0.8632], ["Ca", 0.5152, 0.1254, 0.4708], ["O", 0.0617, 0.8133, 0.4517], ["O", 0.3023, 0.8149, 0.5291], ["Ca", 0.217, 0.2267, 0.6087], ["Ca", 0.3704, 0.795, 0.8436], ["Ca", 0.3773, 0.6781, 0.607], ["La", 0.5143, 0.0467, 0.9096], ["O", 0.3607, 0.6254, 0.0738], ["O", 0.1723, 0.6301, 0.2522], ["Ca", 0.1553, 0.3015, 0.1576], ["O", 0.2426, 0.6339, 0.7411], ["O", 0.34, 0.3104, 0.1529], ["O", 0.2593, 0.8764, 0.2674], ["Ca", 0.2499, 0.7623, 0.1143], ["O", 0.4649, 0.6531, 0.7799], ["O", 0.4439, 0.9441, 0.7657], ["O", 0.6858, 0.5725, 0.2474], ["Ca", 0.5258, 0.648, 0.2248], ["O", 0.1363, 0.0826, 0.513], ["Ca", 0.8392, 0.94, 0.7759], ["O", 0.9166, 0.0069, 0.9571], ["O", 0.4986, 0.953, 0.5183], ["Ca", 0.8954, 0.3996, 0.538], ["O", 0.9744, 0.9957, 0.2676], ["O", 0.98, 0.5764, 0.5578], ["O", 0.2902, 0.3884, 0.6562], ["Ca", 0.8929, 0.7772, 0.5519], ["Ca", 0.0367, 0.0854, 0.1174], ["Ca", 0.2084, 0.5625, 0.9401], ["Ca", 0.7585, 0.098, 0.9988], ["O", 0.1885, 0.1274, 0.2485], ["La", 0.2217, 0.2864, 0.882], ["O", 0.6059, 0.2314, 0.9151], ["Ca", 0.5879, 0.4206, 0.2688], ["O", 0.7652, 0.4171, 0.3955], ["Ca", 0.129, 0.9726, 0.364], ["Ca", 0.8107, 0.0684, 0.5377], ["O", 0.1525, 0.9632, 0.0425], ["O", 0.806, 0.7722, 0.3971], ["La", 0.7308, 0.2182, 0.7556], ["La", 0.0711, 0.2248, 0.3965], ["O", 0.7624, 0.3456, 0.6358], ["O", 0.5749, 0.4395, 0.0724], ["La", 0.306, 0.0251, 0.1369], ["La", 0.1241, 0.4929, 0.6599], ["Ca", 0.0314, 0.6003, 0.1355], ["Ca", 0.5041, 0.5895, 0.9735], ["O", 0.8842, 0.2153, 0.4382], ["O", 0.1243, 0.7056, 0.0011], ["O", 0.9886, 0.248, 0.2252], ["O", 0.1599, 0.142, 0.7701], ["Ca", 0.6048, 0.9641, 0.6659], ["O", 0.7613, 0.9013, 0.6003], ["Ca", 0.7983, 0.5944, 0.3774], ["Ca", 0.6022, 0.1246, 0.2328], ["O", 0.0807, 0.3503, 0.5382], ["Ca", 0.3515, 0.218, 0.308], ["O", 0.4344, 0.5096, 0.3226], ["O", 0.1042, 0.4249, 0.8325], ["O", 0.3523, 0.2206, 0.492], ["La", 0.8581, 0.3818, 0.2347], ["Ca", 0.8462, 0.121, 0.2847], ["O", 0.9841, 0.8513, 0.6974], ["O", 0.5473, 0.2651, 0.3523], ["Ca", 0.6638, 0.8804, 0.415], ["O", 0.4334, 0.0597, 0.2768], ["Ca", 0.0932, 0.525, 0.3924], ["O", 0.0911, 0.2252, 0.9954], ["O", 0.9491, 0.5292, 0.293], ["O", 0.606, 0.0273, 0.0733], ["O", 0.5386, 0.8147, 0.2878], ["O", 0.6847, 0.0249, 0.8278], ["Ca", 0.0637, 0.0198, 0.6638], ["Ca", 0.009, 0.8443, 0.0052], ["Ca", 0.7658, 0.6366, 0.1016], ["Ca", 0.2353, 0.0079, 0.8834], ["O", 0.9138, 0.746, 0.1263], ["Ca", 0.9847, 0.3867, 0.9676], ["La", 0.4589, 0.3091, 0.0178], ["O", 0.3878, 0.8966, 0.0047], ["O", 0.2152, 0.9008, 0.7373], ["La", 0.3416, 0.418, 0.459], ["Ca", 0.7246, 0.3481, 0.011], ["Ca", 0.3867, 0.4959, 0.7588], ["O", 0.2475, 0.5791, 0.5067], ["Ca", 0.2164, 0.735, 0.3857], ["O", 0.2066, 0.3759, 0.3374], ["O", 0.8993, 0.0949, 0.7047]]}, "structure_after_r2scan": {"lattice_angstrom": [[12.464, 0.033, -0.04], [0.033, 12.394, 0.327], [-0.04, 0.327, 12.237]], "sites_fractional": [["O", 0.7415, 0.2289, 0.1534], ["O", 0.8484, 0.2604, 0.9066], ["O", 0.6512, 0.1303, 0.5983], ["La", 0.135, 0.7744, 0.648], ["O", 0.6051, 0.7139, 0.0451], ["O", 0.3571, 0.4361, 0.9163], ["Ca", 0.4122, 0.8948, 0.3709], ["Ca", 0.295, 0.4996, 0.1876], ["Ca", 0.3402, 0.9727, 0.6135], ["O", 0.7008, 0.0511, 0.3715], ["Ca", 0.5485, 0.8651, 0.1089], ["O", 0.8538, 0.4762, 0.0571], ["O", 0.1306, 0.4607, 0.0733], ["Ca", 0.9359, 0.8219, 0.2945], ["Ca", 0.6967, 0.2748, 0.4716], ["O", 0.3479, 0.1489, 0.9521], ["Ca", 0.9824, 0.1524, 0.8632], ["Ca", 0.5188, 0.117, 0.4704], ["O", 0.0594, 0.8087, 0.4537], ["O", 0.295, 0.8233, 0.5256], ["Ca", 0.2149, 0.225, 0.6069], ["Ca", 0.376, 0.8033, 0.8478], ["Ca", 0.3767, 0.687, 0.6071], ["La", 0.5133, 0.056, 0.9067], ["O", 0.3672, 0.6335, 0.0751], ["O", 0.1767, 0.6271, 0.2534], ["Ca", 0.1571, 0.2995, 0.1552], ["O", 0.2379, 0.6301, 0.7381], ["O", 0.34, 0.3039, 0.1507], ["O", 0.261, 0.874, 0.2682], ["Ca", 0.2508, 0.7657, 0.1141], ["O", 0.4598, 0.6583, 0.7775], ["O", 0.4428, 0.9551, 0.7659], ["O", 0.6878, 0.5758, 0.2358], ["Ca", 0.5248, 0.6481, 0.2171], ["O", 0.135, 0.0786, 0.5149], ["Ca", 0.8389, 0.9379, 0.7837], ["O", 0.9164, 0.0095, 0.9622], ["O", 0.5021, 0.9404, 0.5215], ["Ca", 0.8913, 0.4042, 0.5324], ["O", 0.9746, 0.9984, 0.2756], ["O", 0.9749, 0.5743, 0.5628], ["O", 0.2804, 0.3718, 0.6829], ["Ca", 0.8919, 0.7659, 0.5612], ["Ca", 0.0388, 0.0851, 0.1189], ["Ca", 0.2024, 0.5662, 0.9349], ["Ca", 0.7573, 0.0996, 0.9994], ["O", 0.1876, 0.1253, 0.2518], ["La", 0.223, 0.2894, 0.8736], ["O", 0.605, 0.2369, 0.9076], ["Ca", 0.5938, 0.42, 0.2627], ["O", 0.7584, 0.4181, 0.3877], ["Ca", 0.1329, 0.9691, 0.3689], ["Ca", 0.809, 0.0603, 0.5384], ["O", 0.1537, 0.9637, 0.0458], ["O", 0.8056, 0.768, 0.4035], ["La", 0.7306, 0.2168, 0.7517], ["La", 0.0632, 0.2203, 0.3971], ["O", 0.7542, 0.3483, 0.627], ["O", 0.5762, 0.4422, 0.0647], ["La", 0.3068, 0.0296, 0.1391], ["La", 0.1227, 0.4917, 0.6565], ["Ca", 0.0339, 0.6018, 0.138], ["Ca", 0.5042, 0.5943, 0.9675], ["O", 0.8791, 0.2127, 0.4348], ["O", 0.1253, 0.7098, 0.001], ["O", 0.9875, 0.2485, 0.2204], ["O", 0.1553, 0.1419, 0.771], ["Ca", 0.6053, 0.9565, 0.6722], ["O", 0.7608, 0.8936, 0.6077], ["Ca", 0.7996, 0.5952, 0.3671], ["Ca", 0.5989, 0.126, 0.2325], ["O", 0.0771, 0.3519, 0.5306], ["Ca", 0.3469, 0.2142, 0.3147], ["O", 0.441, 0.5043, 0.317], ["O", 0.0985, 0.433, 0.8339], ["O", 0.3587, 0.2079, 0.5036], ["La", 0.8565, 0.3832, 0.2307], ["Ca", 0.844, 0.1209, 0.282], ["O", 0.9831, 0.8513, 0.7055], ["O", 0.5453, 0.2645, 0.3523], ["Ca", 0.6633, 0.8747, 0.4192], ["O", 0.433, 0.0589, 0.2838], ["Ca", 0.1035, 0.511, 0.3906], ["O", 0.091, 0.2279, 0.9945], ["O", 0.954, 0.5192, 0.2989], ["O", 0.6022, 0.0334, 0.0757], ["O", 0.5396, 0.8094, 0.2889], ["O", 0.6849, 0.0238, 0.8324], ["Ca", 0.0616, 0.0206, 0.6708], ["Ca", 0.0114, 0.8486, 0.0074], ["Ca", 0.7662, 0.6428, 0.089], ["Ca", 0.2402, 0.0096, 0.8848], ["O", 0.9148, 0.747, 0.1315], ["Ca", 0.9853, 0.3867, 0.9693], ["La", 0.46, 0.3124, 0.0172], ["O", 0.3885, 0.9045, 0.0054], ["O", 0.2202, 0.9023, 0.7412], ["La", 0.3579, 0.413, 0.4576], ["Ca", 0.724, 0.3528, 0.0013], ["Ca", 0.3806, 0.4989, 0.7556], ["O", 0.265, 0.5712, 0.5089], ["Ca", 0.213, 0.7309, 0.3876], ["O", 0.2214, 0.3717, 0.3405], ["O", 0.8971, 0.094, 0.7059]]}, "run_times": ["r²SCAN and HSE06 on the channel's crystal in our DFT code (8 atoms): 26 s on 16 vCPUs (Intel Xeon).", "melt, quench and vibrations of the glass with PET-MAD, 6 runs (105 atoms): 1,251 to 3,013 s each on 4 vCPUs (AMD EPYC, Intel Xeon).", "r²SCAN relaxation of the glass in our DFT code, 6 runs (105 atoms): 116 to 1,186 s each on 16 vCPUs (AMD EPYC, Intel Xeon).", "levels of the glass in our DFT code, once with HSE06 and twice with dielectric-dependent PBE0, 6 runs (105 atoms): 296 to 961 s each on 16 vCPUs (AMD EPYC, Intel Xeon).", "melt and quench of the insulator on the channel with PET-MAD, 10 runs (230 atoms): 523 to 1,324 s each on 16 vCPUs (AMD EPYC, Intel Xeon).", "r²SCAN relaxation of the stack in our DFT code, 10 runs (230 atoms): 202 to 426 s each on 16 vCPUs (AMD EPYC, Intel Xeon)."]}